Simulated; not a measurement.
{"formula": "Cs2Pd3(P2O7)2", "space_group": "Cmc2_1", "property": "Bader charges", "method": {"name": "r²SCAN, with Bader's analysis of the density", "program": "our DFT code", "known_error": "In our tests on over 100 crystals, our DFT code's and VASP's mean charges of an element differed by 0.01 e in the median, and by about 0.3 e at most, in perchlorates, where our DFT code's match a calculation with all the electrons."}, "notes": ["Sites are numbered by element in the order of the structure's list, and are given only where an element's atoms differ by 0.05 e or more.", "A Bader charge is not an oxidation state: in a salt it's usually smaller, and in an alloy it also counts how the atoms share the space.", "Our own script averages the atoms' charges, and gives any maximum of the density on a bond between two like atoms of a non-metal or metalloid to those atoms.", "The remaining notes are on the crystal's structure and ground state.", "In our tests on compounds of Rh, Ir, Pd, Pt or Au with oxygen or a halogen, the gap in r²SCAN was typically 30 to 50% narrower than HSE06's, which may itself be too wide."], "structure": {"cell": {"a": 7.63, "b": 14.351, "c": 14.378}, "sites": [["Cs", "4a", 0, 0.0726, 0], ["Cs", "4a", 0, 0.2183, 0.2662], ["Pd", "4a", 0, 0.1062, 0.6903], ["Pd", "4a", 0, 0.3681, 0.6616], ["Pd", "4a", 0, 0.3792, 0.9275], ["P", "8b", 0.1864, 0.2119, 0.5389], ["P", "8b", 0.1866, 0.4877, 0.2958], ["O", "4a", 0, 0.218, 0.4854], ["O", "4a", 0, 0.4359, 0.2843], ["O", "8b", 0.1799, 0.0904, 0.7911], ["O", "8b", 0.1795, 0.2827, 0.9616], ["O", "8b", 0.1893, 0.1204, 0.5928], ["O", "8b", 0.1911, 0.4699, 0.8934], ["O", "8b", 0.1995, 0.2987, 0.6002], ["O", "8b", 0.2019, 0.4411, 0.7176]], "relaxed_in": "r²SCAN", "starting_structure": "a measured one from the Crystallography Open Database"}, "values": {"mean_charges_e": {"Cs": 0.93, "Pd": 1.0, "P": 3.85, "O": -1.45}, "charges_of_unlike_sites_e": {"O1": -1.61, "O2": -1.61, "O3": -1.42, "O4": -1.42, "O5": -1.41, "O6": -1.42, "O7": -1.43, "O8": -1.43}, "mean_basin_volumes_Å3": {"Cs": 38.4, "Pd": 20.1, "P": 2.9, "O": 16.3}}, "ground_state": {"method": "r²SCAN", "program": "our DFT code", "energy_above_hull_meV_per_atom": 0, "magnetic_order": "none"}, "notes_on_the_results": {"notes": ["The basins leave out 4% of the cell, where the density is under 0.001 electrons per bohr³."]}, "run_times": {"this_property": ["Our DFT code, r²SCAN single point with Bader charges (46 atoms, 48 k-points): 61 s on 16 vCPUs (AMD EPYC)."]}}